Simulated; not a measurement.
{"formula": "Mg2MnAu9", "space_group": "P4/mmm", "property": "Bader charges", "method": {"name": "r²SCAN, with Bader's analysis of the density", "program": "our DFT code", "known_error": "In our tests on over 100 crystals, our DFT code's and VASP's mean charges of an element differed by 0.01 e in the median, and by about 0.3 e at most, in perchlorates, where our DFT code's match a calculation with all the electrons."}, "notes": ["Sites are numbered by element in the order of the structure's list, and are given only where an element's atoms differ by 0.05 e or more.", "A Bader charge is not an oxidation state: in a salt it's usually smaller, and in an alloy it also counts how the atoms share the space.", "Our own script averages the atoms' charges, and gives any maximum of the density on a bond between two like atoms of a non-metal or metalloid to those atoms.", "Electrons between the atoms, as in an electride, count as an atom's unless the density has a maximum there.", "The values leave out spin–orbit coupling.", "The remaining notes are on the crystal's structure and ground state.", "r²SCAN can give a metal moments that are too large, or that the real one lacks, and can choose the wrong order."], "structure": {"cell": {"a": 4.099, "c": 12.319}, "sites": [["Mg", "2g", 0, 0, 0.333], ["Mn", "1a", 0, 0, 0], ["Au", "1c", 0.5, 0.5, 0], ["Au", "2e", 0, 0.5, 0.5], ["Au", "2h", 0.5, 0.5, 0.3325], ["Au", "4i", 0, 0.5, 0.1651]], "relaxed_in": "r²SCAN", "starting_structure": "a calculated one from the Alexandria database"}, "values": {"mean_charges_e": {"Mg": 1.65, "Mn": 1.08, "Au": -0.49}, "charges_of_unlike_sites_e": {"Au1": -0.36, "Au2": -0.55, "Au3": -0.56, "Au4": -0.45}, "mean_basin_volumes_Å3": {"Mg": 5.6, "Mn": 11.3, "Au": 20.5}}, "ground_state": {"method": "r²SCAN", "program": "our DFT code", "energy_above_hull_meV_per_atom": 30, "magnetic_order": "antiferromagnetic"}, "run_times": {"this_property": ["Our DFT code, r²SCAN single point with Bader charges (24 atoms, 216 k-points, spin-polarised): 2.0 min on 16 vCPUs (Intel Xeon)."]}}